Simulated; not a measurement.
{"formula": "GeAsSe", "space_group": "C2/m", "property": "surface energy and band edges", "of": {"face": "(1 0 0)", "termination": "Se, with As at 0.53 Å beneath it as cut"}, "method": {"name": "r²SCAN+rVV10 on a slab, with HSE06 for the band edges that are marked so", "program": "dft", "known_error": "In our tests on ten faces, ionisation energies were on average 0.4 eV off in HSE06 and 0.8 in r²SCAN, and up to 1.1 and 1.7 too low (MgO), and seven faces' affinities 0.3 and 0.4 eV off on average, and up to 0.9 and 1.2; the surface energy is untested."}, "notes": ["Layers, chains or molecules can stay where the learned potential left them, with forces under the limit, so the outer atoms' moves are unsure.", "The cut breaks no bond between nearest neighbours.", "The slab is bare and stoichiometric. A learned potential (PET-OMat) chose its cut and starting positions, from which r²SCAN+rVV10 relaxed it, with its middle held. A reconstruction may have been missed."], "caution": "The crystal's structure or ground state is in some doubt; see the notes after the results.", "values": {"surface_energy_J_per_m2": 0.19, "cleavage_energy_meV_per_A2": 23.6, "ionisation_energy_eV": 4.98, "electron_affinity_eV": 4.33, "ionisation_energy_hse06_eV": 5.21, "electron_affinity_hse06_eV": 4.13, "gap_at_face_eV": 0.65, "tensile_surface_stress_averaged_over_directions_N_per_m": -0.1, "outer_atoms_move_out_from_slab_middle_A": {"Se": 0.05}}, "structure": {"cell": {"a": 11.511, "b": 3.84, "c": 6.773, "beta": 93.78}, "sites": [["Ge", "4i", 0.0514, 0, 0.2916], ["As", "4i", 0.4003, 0, 0.9192], ["Se", "4i", 0.1454, 0, 0.6151]], "relaxed_in": "r²SCAN+rVV10", "starting_structure": "a calculated one from the Alexandria database", "slab": {"atoms": 24, "thickness_A": 23.0, "surface_cell": {"a": 3.84, "b": 6.77, "gamma": 90.0}}}, "ground_state": {"method": "r²SCAN+rVV10", "program": "dft", "energy_above_hull_meV_per_atom": 59, "magnetic_order": "none"}, "notes_on_the_results": {"notes": ["The remaining notes are on the crystal's structure and ground state.", "The crystal lies 59 meV per atom above another structure of this formula, a measured one (COD 1524563) in space group Pnna.", "At its size, the gap in r²SCAN+rVV10 is typically 20 to 40% too narrow, by our tests, and can be under half the real one."]}, "run_times": {"this_property": ["The learned potential PET-OMat, first guess at the structure, which DFT may not use (6 atoms): 7 s on 4 vCPUs (Intel Xeon).", "The learned potential PET-OMat, screening and relaxations of candidate slabs (at most 128 atoms, 13 faces): 1.7 min on 16 vCPUs (Intel Xeon).", "r²SCAN+rVV10 relaxation in a fixed cell, 2 runs (24 k-points, cell with vacuum): 26 s (24 atoms, 2 steps) and 32 s (18 atoms, 7 steps) on 16 vCPUs (AMD EPYC).", "r²SCAN+rVV10 single point, 2 runs (40 k-points, cell with vacuum): 22 s (18 atoms) and 33 s (24 atoms) on 16 vCPUs (AMD EPYC).", "r²SCAN+rVV10 single point, 2 runs: 16 s (6 atoms, 240 k-points) and 23 s (18 atoms, 15 k-points, cell with vacuum) on 4 vCPUs (AMD EPYC).", "r²SCAN+rVV10 single point with band energies (24 atoms, 40 k-points, bands at 26 k-points, cell with vacuum): 27 s on 16 vCPUs (AMD EPYC).", "r²SCAN+rVV10 single point with band energies, 2 runs (6 atoms, bands at 1 k-point): 7 s (108 k-points) and 8 s (144 k-points) on 4 vCPUs (AMD EPYC).", "HSE06 single point with band energies (6 atoms, 108 k-points, bands at 6 k-points): 23 s on 16 vCPUs (AMD EPYC).", "HSE06 single point (18 atoms, 15 k-points, cell with vacuum): 3.1 min on 16 vCPUs (AMD EPYC).", "Together these used 2.1 vCPU-hours."]}}